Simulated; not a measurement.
{"formula": "YSc2S3", "space_group": "Immm", "property": "electric field gradients and quadrupole couplings", "method": {"name": "r²SCAN", "program": "dft", "known_error": "In our tests on 74 crystals, 83 quadrupole couplings of various elements lay typically 10% from the measured ones, and within 25% four times in five, though small ones can be far off."}, "notes": ["The gradients are for atoms at rest. Vzz is the tensor's principal value of largest size. A coupling is the size of eQVzz/h, for the isotope's tabulated quadrupole moment Q (Stone, IAEA, INDC(NDS)-0833, 2021). A site's number counts its element's sites in the structure's order."], "caution": "Some of these results are doubtful; see the notes after them.", "structure": {"cell": {"a": 3.759, "b": 5.336, "c": 11.284}, "sites": [["Y", "2a", 0, 0, 0], ["Sc", "4i", 0, 0, 0.3383], ["S", "2d", 0.5, 0, 0.5], ["S", "4j", 0.5, 0, 0.1763]], "relaxed_in": "r²SCAN", "starting_structure": "a calculated one from the Alexandria database"}, "values": {"sites": {"Y": {"Vzz_1e21_V_per_m2": -2.71, "asymmetry": 0.22}, "Sc": {"Vzz_1e21_V_per_m2": 0.76, "asymmetry": 0.08, "Vzz_axis": "along b (towards a neighbouring S)", "isotope": "45Sc", "quadrupole_coupling_size_MHz": 4.02, "highest_NQR_line_MHz": 0.86}, "S1": {"Vzz_1e21_V_per_m2": -1.55, "asymmetry": 0.58, "isotope": "33S", "quadrupole_coupling_size_MHz": 2.6, "highest_NQR_line_MHz": 1.37}, "S2": {"Vzz_1e21_V_per_m2": 0.86, "asymmetry": 0.5, "isotope": "33S", "quadrupole_coupling_size_MHz": 1.44, "highest_NQR_line_MHz": 0.748}}}, "ground_state": {"method": "r²SCAN", "program": "dft", "energy_above_hull_meV_per_atom": 31, "magnetic_order": "none"}, "notes_on_the_results": {"notes": ["At Y, S1 and S2, a coarser mesh of k-points may change the gradient by up to a quarter, or by 0.04 × 10²¹ V/m² where it is small.", "The remaining notes are on the crystal's structure and ground state.", "Another structure of this formula, one from OQMD in space group P-3m1, lies 9 meV per atom below the crystal."]}, "run_times": {"this_property": ["r²SCAN single point with electric field gradients (6 atoms, 3,645 k-points): 15 s on 16 vCPUs (Intel Xeon).", "r²SCAN single point with electric field gradients (6 atoms, 1,536 k-points): 24 s on 4 vCPUs (Intel Xeon).", "Together these used 5.6 vCPU-minutes."]}}